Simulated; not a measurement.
{"formula": "ScWReO8", "space_group": "P3m1", "property": "spin–orbit splittings at the band edges", "method": {"name": "r²SCAN with spin–orbit coupling", "program": "dft", "known_error": "In our tests on 11 semiconductors with no atom heavier than tellurium, r²SCAN's split-off energies were typically 5% under the measured ones (in Carrier and Wei, arXiv:cond-mat/0403409), while its gaps are usually too narrow, and its spin splittings have had only one test against measurement (Sakano et al., arXiv:1205.3005)."}, "notes": ["The bands, and so the gap, were made self-consistent with spin–orbit coupling, with no atom moved.", "The remaining notes are on the crystal's structure and ground state.", "In a wide-gap oxide of Ti, V, Nb, Ta, Mo or W, the gap in r²SCAN+rVV10 is typically 0 to 15% below the measured edge of absorption, by our tests."], "structure": {"cell": {"a": 5.886, "c": 5.735}, "sites": [["Sc", "1a", 0, 0, 0], ["W", "1b", "1/3", "2/3", 0.2828], ["Re", "1c", "2/3", "1/3", 0.6788], ["O", "1b", "1/3", "2/3", 0.5847], ["O", "1c", "2/3", "1/3", 0.3819], ["O", "3d", 0.1672, 0.8328, 0.1837], ["O", "3d", 0.8278, 0.1722, 0.7756]], "relaxed_in": "r²SCAN+rVV10", "starting_structure": "a calculated one, made by putting other elements into a structure from the Materials Project or the Crystallography Open Database and relaxing it with the learned potential PET-OMat"}, "values": {"r²SCAN_gap_without_the_coupling_eV": 3.66, "r²SCAN_gap_with_the_coupling_eV": 3.58, "valence_top_at": "Γ", "conduction_bottom_at": "Γ", "valence_spin_splitting_meV": 0, "valence_spin_splitting_coefficient_α_eV_Å": "under 0.05", "conduction_spin_splitting_meV": 0, "conduction_spin_splitting_coefficient_α_eV_Å": "under 0.05"}, "ground_state": {"method": "r²SCAN+rVV10", "program": "dft", "energy_above_hull_meV_per_atom": 5, "magnetic_order": "none"}, "notes_on_the_results": {"notes": ["Without the coupling, neither edge is a threefold level that lies clear of the other bands, so no split-off energy is given.", "Spins at the valence edge: the band's two branches lie within 1 meV of each other. Near Γ they have no splitting that is linear in k, or one with a coefficient under 0.05 eV Å.", "Spins at the conduction edge: the band's two branches lie within 1 meV of each other. Near Γ they have no splitting that is linear in k, or one with a coefficient under 0.05 eV Å. The fit gives about 0.018, which is too small to be resolved here."]}, "run_times": {"this_property": ["r²SCAN single point, 2 runs (11 atoms): 9 s (4×4×4 k-mesh) and 17 s (336 k-points) on 4 vCPUs (Intel Xeon).", "r²SCAN single point with band energies, 2 runs (11 atoms, 4×4×4 k-mesh): 13 s (bands at 22 k-points) and 21 s (bands at 58 k-points) on 4 vCPUs (Intel Xeon).", "r²SCAN+SOC single point with band energies (11 atoms, 4×4×4 k-mesh, with a search for the band edges over many further k-points): 19 s on 16 vCPUs (Intel Xeon).", "Together these used 9.1 vCPU-minutes."]}}